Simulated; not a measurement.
{"step": "Ir(MeCp)(cod)* → Ir(cyclo[CCH2CH2CHCHCH2CH2CH])(MeCp)* + H*", "covered_by": "NH*, 9 in the cell, or 5.6 a nm²", "abbreviations": {"MeCp": "methylcyclopentadienyl, C6H7", "cod": "1,5-cyclooctadiene, C8H12"}, "face": "Ir(111)", "about": "Part of a network of reactions for the thermal atomic layer deposition of Ir on itself. The slab was cut from the crystal at rev-vdW-DF2's lattice (a = 3.859 Å), and is 11.1 Å thick, with its lowest 67% of atoms held. In rev-vdW-DF2's tests of this slab with Cl, CO and an adatom, a finer k-mesh than the energies' moved an energy of adsorption by up to 0.02 eV (1.0%), a wider cell (where the site was the same) by 0.05 eV (2.3%), and more held layers by 0.06 eV (2.9%), where the percentages are of those energies' mean size.", "method": "Plane-wave PAW DFT in our DFT code. rev-vdW-DF2 made the structures and vibrations, from starts that learned potentials proposed, and r²SCAN+rVV10, optB88-vdW and RPBE are single points on those structures. optB88-vdW is close kin to rev-vdW-DF2, so their agreement shows little. RPBE has no dispersion, so it binds large fragments too weakly, to the slab and to each other. A star marks what is adsorbed. Energies are electronic, with no zero-point energy unless they say so. PET-MAD ran with D3 dispersion. The slab is Ir150, with its lowest 100 atoms held, in a cell of 1.61 nm² by 32.5 Å, with a dipole correction. Its k-mesh is 2×2 shifted for structures and 3×3 shifted for energies, which are extrapolated from a Gaussian smearing of 0.2 eV. Each energy had a search for lower electronic states. rev-vdW-DF2's also tested for a magnet, and the other methods have spin only where it found one. In a bond or a structure the slab's atoms are marked (s) and the layer's (l), and z is from the slab's highest atom under the layer alone. Atoms count as bonded within 1.22 times the sum of their covalent radii plus 0.1 Å, and hollows of different stacking aren't told apart. Wavenumbers are with the slab held still, so by the reduced mass the stretch of a bond to one of its atoms is too low, by up to about half where that atom is much the lighter. The layer is held still too, so the stretch of a heavy atom's bond to one of its light atoms can be several times too low. The layer's copies are spectators, and whatever the equation names is added to them. Every structure has that same count, which stay whole on the slab but are arranged anew, and its energy is taken against the layer alone, as its own search arranged it, which needn't be the lowest way. What is added can squeeze the spectators into the rest of a small cell, which can cost more than on a wide face at this coverage. Only a metal atom that is added, bare or in a complex, may bond to spectators, and not if one of its ligands is their like. Any other bond to one counts as another species, and so as another step. Whether such a layer would form, or last at a process's temperature, isn't tested here. Each reactant and product is at its lowest found, in a cell of its own with the whole layer. But Ir(MeCp)(cod)* was sought by landing the free molecule, so a lower form may lie behind a barrier. A path may pass through such a form, and the values still count from the given one.", "the_layer_alone_in_rev-vdW-DF2": {"copies_by_their_bonds": {"N to 3 Ir": 9}}, "search": "The learned potential PET-MAD began 18 scans and 40 guesses with the bonds half made, tried tops in 80 further arrangements of the spectators, and refined the lowest. DFT tried 3 of its lowest paths, and a lower one may exist. Moves between sites, of the spectators too, are taken to be faster than the step.", "known_errors": ["Against 15 barriers of small molecules on Ru, Rh, Ir and NiAl, derived from measurements (three are those of functionals that match molecular beams, one of them RPBE), the mean absolute error was 0.41 eV (46% of the mean size) in rev-vdW-DF2, 0.50 (55%) in r²SCAN+rVV10, 0.35 (39%) in optB88-vdW and 0.16 (18%) in RPBE. On average rev-vdW-DF2 put the 7 from the gas 0.56 eV (77%) too low, the 5 splittings on the surface 0.29 eV (31%) too low and the 3 recombinations 0.28 eV (22%) too high. In rev-vdW-DF2, 29 differences between them of over 0.2 eV (0.87 on average) were 58% off, and 86% had the right sign. So rev-vdW-DF2 missed our pass mark (0.2 eV and 25%, with differences under 50% off and 85% right in sign). RPBE met it. Trends between faces are barely tested. No measured case had a halogen, a precursor or a large ligand, or was on Mo or a silicide.", "In all 26 whole reactions that were checked against tabulated enthalpies (of metal halides, carbonyls and RuO₄), all four methods put the way from the gaseous precursor to the film too far uphill, by a mean 1.6 to 1.9 eV a molecule (47% to 57% of the mean size). Their spread doesn't show this error, and how it's shared among the steps is unknown.", "That check is of clean faces. Among spectators only two values were checked, water's binding among O on Ru and CO's barrier to burning among O on Rh (with 0.44 of a layer, against the measured 0.5), and the mean absolute error was 0.18 eV (20% of the mean size) in rev-vdW-DF2, 0.33 (37%) in r²SCAN+rVV10, 0.18 (21%) in optB88-vdW and 0.27 (30%) in RPBE. These are too few for a pass.", "A lower arrangement may exist. A fragment that is no step's reactant has seldom had such a start.", "Of 161 random states and tops on covered faces, a search twice as long from another seed found one lower by over 0.1 eV for 29 (18%), by 1.12 eV at most, and only a higher one for 25. It found one for 1 of the 2 that had none.", "In 14 random cases with no spin in the narrower cells, VASP's r²SCAN+rVV10 gave the saddles' heights over their two ends within 0.008 eV of this program's on average (1.0% of their mean size), and 0.04 eV at worst."], "outcome": "The top is a saddle that was converged on DFT's forces, with a negative curvature along its mode. DFT relaxations from its two sides gave the structures before and after it. Those could stop at 0.05 eV/Å, so either may be a shelf and no true minimum.", "top_above_the_reactants_eV": {"covered": {"rev-vdW-DF2": 1.15, "r²SCAN+rVV10": 0.99, "optB88-vdW": 1.23, "RPBE": 1.77, "range": "0.78 eV, 61% of their mean size (0.24 eV without RPBE)"}, "clean": {"r²SCAN+rVV10": 0.13, "optB88-vdW": 0.55, "RPBE": 1.57}}, "top_above_the_free_molecule_eV": {"covered": {"r²SCAN+rVV10": -0.35, "optB88-vdW": -0.08, "RPBE": 2.12, "signs": "differ"}, "clean": {"r²SCAN+rVV10": -1.52, "optB88-vdW": -0.82, "RPBE": 2.01}}, "rise_of_the_top_from_the_clean_face_eV": {"r²SCAN+rVV10": 1.17, "optB88-vdW": 0.74, "RPBE": 0.11, "signs": "agree"}, "rates": {"about": "By transition-state theory, at kT/h over the highest in free energy of the top and the two sides, with no tunnelling, diffusion or count of equivalent paths. Where two fragments meet, a constant is per site, and is to be multiplied by both coverages. The adsorbate's atoms vibrate harmonically on a rigid slab, with imaginary modes and those under 50 cm⁻¹ raised to that, which understates the entropy of what is loosely bound. They leave out the layer's own vibrations and the entropy of its arrangements. The products apart have no energy here, so no rise to them is counted.", "°C": [200, 300, 400], "forward": {"rev-vdW-DF2_zero_point_change_to_the_top_eV": -0.21, "rev-vdW-DF2_prefactor_over_the_top_at_300_°C_per_s": "4.7e+12", "log10_rate_constant_per_s": {"rev-vdW-DF2": [2.5, 4.4, 5.7], "r²SCAN+rVV10": [4.2, 5.8, 6.9], "optB88-vdW": [1.7, 3.7, 5.1], "RPBE": [-4.1, -1.1, 1.0], "range": [8.3, 6.9, 5.9], "range_without_RPBE": [2.5, 2.1, 1.8]}}, "from_the_gas": {"about": "Of an ideal gas that is trapped at every collision, and then either leaves or takes this step, on 15 sites a nm². It assumes a free way to where the path begins, which may be a ready hole in the layer, so the real chance may be orders of magnitude lower.", "collisions_per_site_and_s_at_10_Pa": [4100.0, 3800.0, 3500.0], "log10_chance_per_collision_if_the_way_in_is_free": {"rev-vdW-DF2": [-4.8, -4.8, -4.7], "r²SCAN+rVV10": [-0.5, -1.2, -1.6], "optB88-vdW": [-3.2, -3.5, -3.6], "RPBE": [-26.7, -22.8, -20.1], "range": [26.2, 21.6, 18.5], "range_without_RPBE": [4.3, 3.6, 3.1]}}}, "in_rev-vdW-DF2": {"apart": {"Ir(MeCp)(cod)*": "no bond to the slab"}, "along_the_path": {"before": {"eV_against_the_top_on_the_structures_mesh": -0.93, "parting_C25–H26_Å": 1.11, "bonded": "no bond to the slab"}, "top": {"eV_against_the_top_on_the_structures_mesh": 0.0, "parting_C25–H26_Å": 1.72, "bonded": "C to 1 Ir; H to 1 Ir"}, "after": {"eV_against_the_top_on_the_structures_mesh": -0.26, "parting_C25–H26_Å": 2.54, "bonded": "C to 1 Ir; H to 3 Ir"}}, "at_the_top": {"bonds_to_the_slab_Å": {"C25–Ir(s)": [2.23], "H26–Ir(s)": [1.63]}, "own_bonds_Å": {"Ir1–C6": 2.24, "C2–C6": 1.5, "Ir1–C7": 2.23, "C6–C7": 1.44, "Ir1–C9": 2.32, "C7–C9": 1.44, "Ir1–C11": 2.32, "C9–C11": 1.42, "Ir1–C13": 2.24, "C6–C13": 1.44, "C11–C13": 1.44, "Ir1–C15": 2.11, "Ir1–C17": 2.14, "C15–C17": 1.44, "C17–C19": 1.52, "C19–C22": 1.54, "Ir1–C25": 2.22, "C22–C25": 1.52, "Ir1–C27": 2.1, "C25–C27": 1.44, "C27–C29": 1.53, "C15–C32": 1.52, "C29–C32": 1.53}, "bader_charge_e": -0.03, "bader_charges_e": {"Ir1": 0.52, "C2": 0.05, "C6": -0.07, "C7": -0.14, "C9": -0.11, "C11": -0.1, "C13": -0.12, "C15": -0.08, "C17": -0.1, "C19": 0.05, "C22": 0.04, "C25": -0.21, "C27": -0.08, "C29": 0.05, "C32": 0.06}, "work_function_eV": {"the_layer_alone": 3.59, "with_it": 3.33}, "wavenumbers_cm-1": "704i 22 34 41 50 71 88 109 125 151 178 189 204 220 257 281 291 295 325 342 346 376 391 411 443 500 534 566 578 611 617 680 689 777 783 800 814 820 830 845 851 876 886 893 907 934 958 966 975 994 997 1004 1018 1027 1048 1050 1073 1131 1152 1163 1186 1208 1211 1213 1253 1273 1279 1295 1306 1319 1332 1341 1358 1362 1368 1376 1404 1427 1433 1435 1446 1457 1462 1914 2559 2885 2916 2928 2933 2941 2943 2962 2972 2974 2993 3007 3013 3026 3042 3096 3117 3140", "to_the_nearest_spectators_Å": ["H28–N(l) 2.40", "H26–N(l) 2.65", "H8–N(l) 2.85"], "structure_Å": "Ir1 0.00 0.00 4.00; C2 0.18 -3.26 4.75; H3 -0.42 -4.16 4.97; H4 0.81 -3.48 3.88; H5 0.84 -3.09 5.61; C6 -0.70 -2.08 4.49; C7 -1.24 -1.68 3.22; H8 -1.04 -2.18 2.26; C9 -2.16 -0.59 3.41; H10 -2.74 -0.12 2.61; C11 -2.17 -0.27 4.79; H12 -2.73 0.53 5.26; C13 -1.25 -1.16 5.45; H14 -1.04 -1.16 6.52; C15 1.37 0.59 5.50; H16 1.04 0.26 6.49; C17 0.73 1.76 4.96; H18 -0.05 2.22 5.59; C19 1.47 2.73 4.06; H20 2.55 2.73 4.29; H21 1.12 3.76 4.25; C22 1.21 2.39 2.58; H23 0.31 2.93 2.25; H24 2.05 2.81 1.94; C25 1.02 0.92 2.27; H26 -0.27 0.26 1.36; C27 1.80 -0.11 2.91; H28 1.80 -1.06 2.38; C29 3.09 0.20 3.68; H30 3.85 -0.55 3.43; H31 3.51 1.16 3.33; C32 2.81 0.20 5.19; H33 2.97 -0.81 5.59; H34 3.52 0.87 5.73; Ir(s) 0.67 0.63 0.09; N(l) 3.33 -2.43 1.12; N(l) -2.06 2.21 1.11; N(l) -0.73 -4.78 1.14"}}, "notes": ["Ir(MeCp)(cod)* is bound differently on the clean face (C to 1 Ir), so the two faces' values are of unlike states.", "The clean face's top is no saddle.", "In RPBE the reactant lies above the free molecule at this structure, so barriers and rates from that state mean little there."], "doubts": ["The barrier to getting through the layer from the gas has no estimate here, and may be what limits this step."], "run_times": ["a search for a fragment's layers with the learned potential PET-MAD (200 atoms): 5,851 s on 16 vCPUs (AMD EPYC).", "anneals by molecular dynamics, and relaxations with a learned potential, and not DFT (168 atoms): 184 s on one shared H100.", "relaxations with a learned potential, and not DFT (168 atoms): 2 s on one shared H100.", "rev-vdW-DF2 relaxation of a slab in our DFT code, 5 runs (168 atoms): 226 to 298 s each on 16 vCPUs (AMD EPYC, Intel Xeon).", "a run of our DFT code that needed more memory, 2 runs (168 atoms): 299 to 315 s each on 16 vCPUs (AMD EPYC).", "rev-vdW-DF2 single point on a slab in our DFT code, with a search for lower electronic states, 3 runs (168 to 202 atoms): 1,034 to 1,225 s each on 32 vCPUs (AMD EPYC).", "a search for a fragment's poses with the learned potential PET-MAD (184 atoms): 1,918 s on 16 vCPUs (AMD EPYC).", "a search for a step's saddles with the learned potential PET-MAD, 2 runs (184 to 202 atoms): 1,335 to 3,661 s each on 16 vCPUs (AMD EPYC).", "a search for a fragment's poses among spectators with the learned potential PET-MAD (202 atoms): 814 s on 16 vCPUs (AMD EPYC).", "rev-vdW-DF2 search for a saddle and its ends in our DFT code, with the learned potential PET-MAD choosing the steps (202 atoms): 3,830 s on 16 vCPUs (AMD EPYC).", "r²SCAN+rVV10 single point on a slab in our DFT code, with a search for lower electronic states (168 atoms): 865 s on 16 vCPUs (AMD EPYC).", "optB88-vdW single point on a slab in our DFT code, with a search for lower electronic states (168 atoms): 313 s on 16 vCPUs (AMD EPYC).", "RPBE single point on a slab in our DFT code, with a search for lower electronic states (168 atoms): 285 s on 16 vCPUs (AMD EPYC).", "rev-vdW-DF2 single point on a slab in our DFT code, with a search for lower electronic states (168 atoms): 105 s on 16 vCPUs (AMD EPYC).", "r²SCAN+rVV10 single point on a slab in our DFT code, with a search for lower electronic states (202 atoms): 573 s on 32 vCPUs (AMD EPYC).", "optB88-vdW single point on a slab in our DFT code, with a search for lower electronic states (202 atoms): 216 s on 32 vCPUs (AMD EPYC).", "RPBE single point on a slab in our DFT code, with a search for lower electronic states (202 atoms): 158 s on 32 vCPUs (AMD EPYC).", "rev-vdW-DF2 force constants of an adsorbate by finite differences in our DFT code, 6 runs (202 atoms): 2,664 to 3,430 s each on 16 vCPUs (AMD EPYC)."]}